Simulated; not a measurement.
{"formula": "C12H16INO2S", "space_group": "P2_1", "property": "refractive index and optical absorption", "method": {"name": "r²SCAN+rVV10 by independent particles, moved to HSE06's gap, without excitons, local fields, phonons or spin–orbit coupling", "program": "dft", "known_error": "In our tests on three crystals of molecules or rare-gas atoms the refractive index was 6 to 9% too high, partly because their relaxed cells are denser than the measured ones."}, "notes": ["Local fields, which are strong in a molecule or a molecular ion, would lower the index most along its bonds, and can halve the birefringence, though they hardly changed a carbonate's. If p, d or f levels of I form a band edge, spin–orbit coupling mixes them, which can brighten a weak or forbidden transition, though not one that parity forbids.", "The onsets rest on HSE06's gap, which is too narrow in such crystals, and leave out excitons, which lower a real edge and so take back much of that error, or reverse it. In our two tests, that gap lay 0.3 and 0.4 eV above the measured edge of absorption.", "Coordinates of k are in the reciprocal axes of the conventional cell.", "The remaining notes are on the crystal's structure and ground state.", "In a crystal of molecules, the gap in r²SCAN+rVV10 was typically 35 to 45% narrower than by G₀W₀ in our tests.", "With spin–orbit coupling a gap in r²SCAN+rVV10 is usually too narrow, so it needn't be nearer the real one than the gap without."], "caution": "Some of these results are doubtful; see the notes after them.", "values": {"refractive_index_at_long_wavelengths": 1.74, "electronic_permittivity": 3.04, "refractive_index_at_589_nm": 1.78, "refractive_index_at_589_nm_by_polarisation": {"along b": 1.69, "at 4° from c": 1.81, "nearly perpendicular to the bc plane": 1.83}, "birefringence_at_long_wavelengths": 0.124, "birefringence_at_589_nm": 0.141, "abbe_number": 30, "onset_of_direct_absorption_at_1_per_μm_eV": 4.84, "onset_above_band_gap_eV": 0.02, "onset_of_direct_absorption_at_10_per_μm_eV": 4.94, "direct_absorption_at_589_nm_per_μm": 0, "efficiency_of_an_ideal_solar_cell_0.5_μm_thick_by_direct_absorption_percent": 0.0}, "structure": {"cell": {"a": 7.316, "b": 7.487, "c": 11.908, "beta": 93.16}, "sites": [["C", "2a", -0.0106, 0, 0.4781], ["C", "2a", 0.0883, 0.8434, 0.2785], ["C", "2a", 0.0935, 0.389, 0.7071], ["C", "2a", 0.1442, 0.4639, 0.606], ["C", "2a", 0.1729, 0.958, 0.4644], ["C", "2a", 0.1657, 0.6242, 0.9531], ["C", "2a", 0.2193, 0.8756, 0.3649], ["C", "2a", 0.2451, 0.8086, 0.9764], ["C", "2a", 0.3159, 0.8614, 0.8628], ["C", "2a", 0.318, 1.0044, 0.5529], ["C", "2a", 0.3991, 0.6891, 0.8188], ["C", "2a", 0.3971, 0.1696, 0.1525], ["H", "2a", 0.0491, 0.5625, 0.4445], ["H", "2a", 0.0309, 0.6341, 0.9083], ["H", "2a", 0.1256, 0.7807, 0.201], ["H", "2a", 0.1427, 0.9016, 1.0045], ["H", "2a", 0.1547, 0.542, 0.0279], ["H", "2a", 0.2005, 0.9031, 0.8069], ["H", "2a", 0.2869, 0.4914, 0.5925], ["H", "2a", 0.2642, 1.0149, 0.6362], ["H", "2a", 0.3601, 0.838, 0.3532], ["H", "2a", 0.3571, 0.8, 0.0409], ["H", "2a", 0.378, 0.1347, 0.5347], ["H", "2a", 0.3477, 0.038, 0.1739], ["H", "2a", 0.3721, 0.6757, 0.728], ["H", "2a", 0.3587, 0.2023, 0.0652], ["H", "2a", 0.4147, 0.9704, 0.8674], ["H", "2a", 0.4293, 0.9071, 0.5563], ["O", "2a", 0.1741, 0.246, 0.9015], ["O", "2a", 0.4251, 0.2981, 0.7709], ["N", "2a", 0.302, 0.5465, 0.8797], ["S", "2a", 0.258, 0.3548, 0.8189], ["I", "2a", 0.2426, 0.3512, 0.2529]], "relaxed_in": "r²SCAN+rVV10", "starting_structure": "a measured one from the Crystallography Open Database"}, "ground_state": {"method": "r²SCAN+rVV10", "program": "dft", "energy_above_hull_meV_per_atom": 197, "magnetic_order": "none"}, "notes_on_the_results": {"notes": ["Every transition is moved up by 0.84 eV, which makes the least direct gap 4.84 eV, as in HSE06. That is also its band gap, to within 0.02 eV.", "The transition across r²SCAN+rVV10's least direct gap, at the zone-boundary point k = (0.5, 0, 0), is weak: its Kane energy 2|p|²/m is 0.82 eV, as a mean over polarisations. The first transition at that point whose mean Kane energy is 1 eV or more lies 0.45 eV higher.", "The polarisations' onsets lie close together: their spread, from where one reaches 1 per μm to where all do, is 0.07 eV.", "Up to 12 eV, the mean ε₂, smoothed by 0.1 eV, has peaks of 3.3 at 5.8 eV and 2.2 at 8.2 eV.", "Spin–orbit coupling, which is left out, narrows the least direct gap by 0.18 eV, and may move the onsets by as much.", "The remaining notes are on the crystal's structure and ground state.", "Its volume ends 8% smaller than in the measured structure from which it began. The calculation leaves out thermal and zero-point expansion."]}, "run_times": {"this_property": ["HSE06 single point with band energies (66 atoms, 8 k-points, bands at 4 k-points): 31 s on 16 vCPUs (Intel Xeon).", "r²SCAN+rVV10 single point with independent-particle optics (66 atoms, 36 k-points, 18-point k-mesh for the optics, 262 bands, k·p interpolation between the k-points): 65 s on 16 vCPUs (Intel Xeon).", "r²SCAN+rVV10 single point with independent-particle optics (66 atoms, 36 k-points, 1 k-point for the optics, 99 empty bands): 55 s on 16 vCPUs (Intel Xeon).", "Together these used 40 vCPU-minutes."]}}